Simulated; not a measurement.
{"series": "elimination from an adsorbed fragment, as the top layers change (reaction: SiH₂* → Si* + H₂(g); crystal: Si; face: (001)-2×1; cover of the other sites: none; site: neighbouring atoms of two dimers in one row, bridged)", "what_changes": "the top layers", "about": "These values are gathered from the members' own records, and the series may have further members that aren't given here. A pair of members is compared in the methods that have both. The methods disagree on it if two put it in opposite orders, each by more than any stated margin, and it's otherwise too close to tell if one is within that margin. Signs are counted likewise. A percentage is null where the mean size is within the margin. Agreement between methods doesn't show that they're right.", "quantities": [{"quantity": "the barrier from the lowest earlier minimum on the surface to the saddle, in eV", "methods_and_checks": ["Plane-wave PAW DFT on slabs in the DFT code, with no zero-point terms. A learned potential proposed the structures, r²SCAN+rVV10 converged them, and any other method is a single point on those. This sort of step hasn't been checked against measurements. Where 17 of our saddles' energies from the gas were set against experiments, mostly for small molecules on silicon and metals, r²SCAN+rVV10 was off by 0.38 eV on average (70% of their mean size), and too low in 16. On the same structures the error was 0.30 eV (55%) in rev-vdW-DF2, 0.28 eV (51%) in RPBE. RPBE has no dispersion term, so can put a state that dispersion binds, as it does a large adsorbed molecule, far too high. The methods' agreement is therefore also counted without it."], "members": [{"member": "the crystal's own, bridging neighbouring atoms of two dimers in one row (Si and Si)", "r²SCAN+rVV10": 1.95, "HSE06-D3(BJ)": 1.99, "rev-vdW-DF2": 1.84, "RPBE": 1.85}, {"member": "with its top layer of Ge, bridging neighbouring atoms of two dimers in one row (Ge and Ge)", "note": "Its own record lists a doubt.", "r²SCAN+rVV10": 1.96, "HSE06-D3(BJ)": 1.99, "rev-vdW-DF2": 1.83, "RPBE": 1.84}], "agreement": {"margin": 0.03, "all methods but RPBE": {"on_each_member's_sign": {"agree": 2, "disagree": 0}, "on_each_pair's_order": {"agree": 0, "disagree": 0, "too_close_to_tell": 1}}, "all methods": {"on_each_member's_sign": {"agree": 2, "disagree": 0}, "on_each_pair's_order": {"agree": 0, "disagree": 0, "too_close_to_tell": 1}}, "HSE06-D3(BJ) against r²SCAN+rVV10": {"on_each_member's_sign": {"agree": 2, "disagree": 0}, "on_each_pair's_order": {"agree": 0, "disagree": 0, "too_close_to_tell": 1}, "mean_difference": 0.035, "mean_absolute_difference_as_percent_of_the_mean_size": 1.8, "mean_absolute_difference_in_changes_between_members_as_percent_of_their_mean_size": null}, "rev-vdW-DF2 against r²SCAN+rVV10": {"on_each_member's_sign": {"agree": 2, "disagree": 0}, "on_each_pair's_order": {"agree": 0, "disagree": 0, "too_close_to_tell": 1}, "mean_difference": -0.12, "mean_absolute_difference_as_percent_of_the_mean_size": 6.1, "mean_absolute_difference_in_changes_between_members_as_percent_of_their_mean_size": null}, "RPBE against r²SCAN+rVV10": {"on_each_member's_sign": {"agree": 2, "disagree": 0}, "on_each_pair's_order": {"agree": 0, "disagree": 0, "too_close_to_tell": 1}, "mean_difference": -0.11, "mean_absolute_difference_as_percent_of_the_mean_size": 5.6, "mean_absolute_difference_in_changes_between_members_as_percent_of_their_mean_size": null}}}, {"quantity": "the largest rise on the whole way from the reactants to the products, any desorption included, in eV", "methods_and_checks": ["Plane-wave PAW DFT on slabs in the DFT code, with no zero-point terms. A learned potential proposed the structures, r²SCAN+rVV10 converged them, and any other method is a single point on those. This sort of step hasn't been checked against measurements. Where 17 of our saddles' energies from the gas were set against experiments, mostly for small molecules on silicon and metals, r²SCAN+rVV10 was off by 0.38 eV on average (70% of their mean size), and too low in 16. On the same structures the error was 0.30 eV (55%) in rev-vdW-DF2, 0.28 eV (51%) in RPBE. RPBE has no dispersion term, so can put a state that dispersion binds, as it does a large adsorbed molecule, far too high. The methods' agreement is therefore also counted without it."], "members": [{"member": "the crystal's own, bridging neighbouring atoms of two dimers in one row (Si and Si)", "r²SCAN+rVV10": 1.95, "HSE06-D3(BJ)": 1.99, "rev-vdW-DF2": 1.84, "RPBE": 1.85}, {"member": "with its top layer of Ge, bridging neighbouring atoms of two dimers in one row (Ge and Ge)", "note": "Its own record lists a doubt.", "r²SCAN+rVV10": 1.96, "HSE06-D3(BJ)": 1.99, "rev-vdW-DF2": 1.83, "RPBE": 1.84}], "agreement": {"margin": 0.03, "all methods but RPBE": {"on_each_member's_sign": {"agree": 2, "disagree": 0}, "on_each_pair's_order": {"agree": 0, "disagree": 0, "too_close_to_tell": 1}}, "all methods": {"on_each_member's_sign": {"agree": 2, "disagree": 0}, "on_each_pair's_order": {"agree": 0, "disagree": 0, "too_close_to_tell": 1}}, "HSE06-D3(BJ) against r²SCAN+rVV10": {"on_each_member's_sign": {"agree": 2, "disagree": 0}, "on_each_pair's_order": {"agree": 0, "disagree": 0, "too_close_to_tell": 1}, "mean_difference": 0.035, "mean_absolute_difference_as_percent_of_the_mean_size": 1.8, "mean_absolute_difference_in_changes_between_members_as_percent_of_their_mean_size": null}, "rev-vdW-DF2 against r²SCAN+rVV10": {"on_each_member's_sign": {"agree": 2, "disagree": 0}, "on_each_pair's_order": {"agree": 0, "disagree": 0, "too_close_to_tell": 1}, "mean_difference": -0.12, "mean_absolute_difference_as_percent_of_the_mean_size": 6.1, "mean_absolute_difference_in_changes_between_members_as_percent_of_their_mean_size": null}, "RPBE against r²SCAN+rVV10": {"on_each_member's_sign": {"agree": 2, "disagree": 0}, "on_each_pair's_order": {"agree": 0, "disagree": 0, "too_close_to_tell": 1}, "mean_difference": -0.11, "mean_absolute_difference_as_percent_of_the_mean_size": 5.6, "mean_absolute_difference_in_changes_between_members_as_percent_of_their_mean_size": null}}}, {"quantity": "the reaction energy, in eV", "methods_and_checks": ["Plane-wave PAW DFT on slabs in the DFT code, with no zero-point terms. A learned potential proposed the structures, r²SCAN+rVV10 converged them, and any other method is a single point on those. This sort of step hasn't been checked against measurements. Where 17 of our saddles' energies from the gas were set against experiments, mostly for small molecules on silicon and metals, r²SCAN+rVV10 was off by 0.38 eV on average (70% of their mean size), and too low in 16. On the same structures the error was 0.30 eV (55%) in rev-vdW-DF2, 0.28 eV (51%) in RPBE. RPBE has no dispersion term, so can put a state that dispersion binds, as it does a large adsorbed molecule, far too high. The methods' agreement is therefore also counted without it."], "members": [{"member": "the crystal's own, bridging neighbouring atoms of two dimers in one row (Si and Si)", "r²SCAN+rVV10": 1.26, "HSE06-D3(BJ)": 1.29, "rev-vdW-DF2": 1.09, "RPBE": 1.02}, {"member": "with its top layer of Ge, bridging neighbouring atoms of two dimers in one row (Ge and Ge)", "note": "Its own record lists a doubt.", "r²SCAN+rVV10": 1.09, "HSE06-D3(BJ)": 1.1, "rev-vdW-DF2": 0.86, "RPBE": 0.78}], "agreement": {"margin": 0.03, "all methods but RPBE": {"on_each_member's_sign": {"agree": 2, "disagree": 0}, "on_each_pair's_order": {"agree": 1, "disagree": 0}}, "all methods": {"on_each_member's_sign": {"agree": 2, "disagree": 0}, "on_each_pair's_order": {"agree": 1, "disagree": 0}}, "HSE06-D3(BJ) against r²SCAN+rVV10": {"on_each_member's_sign": {"agree": 2, "disagree": 0}, "on_each_pair's_order": {"agree": 1, "disagree": 0}, "mean_difference": 0.02, "mean_absolute_difference_as_percent_of_the_mean_size": 1.7, "mean_absolute_difference_in_changes_between_members_as_percent_of_their_mean_size": 11.8}, "rev-vdW-DF2 against r²SCAN+rVV10": {"on_each_member's_sign": {"agree": 2, "disagree": 0}, "on_each_pair's_order": {"agree": 1, "disagree": 0}, "mean_difference": -0.2, "mean_absolute_difference_as_percent_of_the_mean_size": 17.0, "mean_absolute_difference_in_changes_between_members_as_percent_of_their_mean_size": 35.3}, "RPBE against r²SCAN+rVV10": {"on_each_member's_sign": {"agree": 2, "disagree": 0}, "on_each_pair's_order": {"agree": 1, "disagree": 0}, "mean_difference": -0.275, "mean_absolute_difference_as_percent_of_the_mean_size": 23.4, "mean_absolute_difference_in_changes_between_members_as_percent_of_their_mean_size": 41.2}}}]}